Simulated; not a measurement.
{"formula": "Mn4O7F", "space_group": "P2_1", "property": "plasma frequency and Fermi velocity", "method": {"name": "r²SCAN+U (U = 1.7 eV on Mn)", "program": "The DFT code and BoltzTraP2 26.3.1", "known_error": "In our tests on 28 metals, its plasma frequencies missed the measured ones by 13% in the median and were mostly too high, most of all in the magnets Fe and FeSn, at 1.7 and 2.6 times the measured."}, "notes": ["BoltzTraP2 interpolated the bands from 1844 irreducible k-points. The sums over the Fermi surface are at 300 K, without spin–orbit coupling. The plasma frequency is Drude's, unscreened. All electrons are taken to have one mean free path λ, which isn't calculated. Correlations that make electrons heavier are left out.", "These figures depend on the U, and this method can leave a real Mott insulator metallic.", "These are the figures of the magnetic order that is given, and can change much with that order.", "The remaining notes are on the crystal's structure and ground state.", "r²SCAN+U can choose the wrong magnetic order, or give one to a crystal that really has none."], "caution": "Some of these results are doubtful; see the notes after them.", "values": {"plasma_frequency_eV": 0.51, "rms_fermi_velocity_1e5_m_per_s": 1.28, "resistivity_times_mean_free_path_1e-16_ohm_m2": 260, "lowest_plasma_frequency_eV": 0.33, "highest_plasma_frequency_eV": 0.63, "resistivity_times_mean_free_path_along_best_axis_1e-16_ohm_m2": 181, "resistivity_times_mean_free_path_along_worst_axis_1e-16_ohm_m2": 545, "spin_polarisation_of_current_percent": 100}, "structure": {"cell": {"a": 5.387, "b": 4.867, "c": 8.792, "beta": 91.43}, "sites": [["Mn", "2a", 0.0857, 0, 0.3793], ["Mn", "2a", 0.1061, 0.0115, 0.874], ["Mn", "2a", 0.3796, 0.5043, 0.8859], ["Mn", "2a", 0.4016, 0.5225, 0.3753], ["O", "2a", 0.1358, 0.6818, 0.2556], ["O", "2a", 0.1374, 0.336, 0.996], ["O", "2a", 0.1369, 0.6811, 0.7632], ["O", "2a", 0.1421, 0.3374, 0.4832], ["O", "2a", 0.3555, 0.1861, 0.764], ["O", "2a", 0.3626, 0.8375, 0.9937], ["O", "2a", 0.3623, 0.8464, 0.4903], ["F", "2a", 0.378, 0.1761, 0.2498]], "relaxed_in": "r²SCAN+U (U = 1.7 eV on Mn)", "starting_structure": "a calculated one from the Materials Project"}, "ground_state": {"method": "r²SCAN+U", "program": "dft", "energy_above_hull_meV_per_atom": 51, "magnetic_order": "ferromagnetic", "kind_of_order_is_decided_in_this_method": false}, "notes_on_the_results": {"notes": ["The plasma frequency is 0.63 eV along b, 0.52 at 17° from a and 0.33 at 17° from the normal to the ab plane, with a root mean square of 0.51.", "The resistivity times λ is 181 × 10⁻¹⁶ Ω m² along b, 238 at 18° from a and 545 at 18° from the normal to the ab plane, with a harmonic mean of 260.", "The mean plasma frequency is 0.51 eV for the majority spin and 0.00 eV for the minority spin, which add in squares. In these sums the two spins have 0.06 and 0.00 states per eV and atom. With one relaxation time, the current's spin polarisation is 100%, in favour of the majority spin.", "In this method it has few carriers, whose number rests on a slight overlap of the bands, so these figures are only rough.", "The remaining notes are on the crystal's structure and ground state.", "The magnetic order is undecided, since the lowest states are too close to rank with confidence.", "The crystal comes out as a metal with its U, which suits insulators: a U favours moments, and an order of charges or orbitals that would open a gap can be missed."]}, "run_times": {"this_property": ["r²SCAN+U single point with band energies, 12 runs (24 atoms, 360 k-points, spin-polarised): from 2.0 min (bands at 334 k-points) to 5.2 min (bands at 369 k-points) on 16 vCPUs, summing to 41 min.", "BoltzTraP2, band interpolation and Boltzmann transport, 4 runs (24 atoms, 4 bands): from 2 s (99 irreducible k-points) to 16 s (1,844 irreducible k-points) on 4 vCPUs (AMD EPYC), summing to 25 s.", "Together these used 11 vCPU-hours."]}}